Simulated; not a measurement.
{"formula": "LaVO4", "space_group": "I4_1/amd", "property": "surface energy and band edges", "of": {"face": "(1 0 1)", "termination": "La, with 2 O at 0.41 Å beneath it as cut"}, "method": {"name": "r²SCAN on a slab, with HSE06 for the band edges that are marked so", "program": "dft", "known_error": "In our tests on ten faces, ionisation energies were on average 0.4 eV off in HSE06 and 0.8 in r²SCAN, and up to 1.1 and 1.7 too low (MgO), and seven faces' affinities 0.3 and 0.4 eV off on average, and up to 0.9 and 1.2; the surface energy is untested."}, "notes": ["The band edges are the crystal's own, and leave out the face's states in the gap.", "The cut breaks 16.2 La–O (2.47 to 2.55 Å) bonds per nm², for the two new faces together.", "The slab is bare and stoichiometric. A learned potential (PET-OMat) chose its cut and starting positions, from which r²SCAN relaxed it, with its middle held. A reconstruction may have been missed.", "The remaining notes are on the crystal's structure and ground state.", "In our tests on thirteen oxides of pentavalent V, the gap in r²SCAN was from 13% narrower than the measured one to 30% wider, and more often wider."], "structure": {"origin_choice": 2, "cell": {"a": 7.468, "c": 6.542}, "sites": [["La", "4a", 0, 0.75, 0.125], ["V", "4b", 0, 0.25, 0.375], ["O", "16h", 0, 0.0731, 0.2087]], "relaxed_in": "r²SCAN", "starting_structure": "a calculated one from the Materials Project", "slab": {"atoms": 60, "thickness_A": 24.6, "surface_cell": {"a": 6.21, "b": 6.21, "gamma": 106.1}}}, "values": {"surface_energy_J_per_m2": 0.93, "ionisation_energy_eV": 5.56, "electron_affinity_eV": 2.11, "ionisation_energy_hse06_eV": 6.23, "electron_affinity_hse06_eV": 1.65, "gap_at_face_eV": 3.22, "filled_surface_states_above_valence_top_eV": 0.23, "tensile_surface_stress_averaged_over_directions_N_per_m": 0.5, "outer_atoms_move_out_from_slab_middle_A": {"La": -0.29}}, "ground_state": {"method": "r²SCAN", "program": "dft", "energy_above_hull_meV_per_atom": 0, "magnetic_order": "none"}, "run_times": {"this_property": ["The learned potential PET-OMat, screening and relaxations of candidate slabs, 3 runs (at most 128 atoms): from 48 s (1 face) to 7.3 min (13 faces) on 16 vCPUs, summing to 9.6 min.", "r²SCAN relaxation in a fixed cell, 6 runs (9 k-points, cell with vacuum): from 24 s (24 atoms, 5 steps) to 69 s (60 atoms, 5 steps) on 16 vCPUs (AMD EPYC), summing to 4.3 min.", "r²SCAN single point, 8 runs: from 5 s (12 atoms, 80 k-points) to 25 s (36 atoms, 12 k-points, cell with vacuum) on 4 vCPUs, summing to 1.8 min.", "r²SCAN single point, 4 runs (cell with vacuum): from 14 s to 34 s (both of those: 36 atoms, 16 k-points) on 16 vCPUs, summing to 98 s.", "r²SCAN single point with band energies, 3 runs (cell with vacuum): from 38 s (36 atoms, 16 k-points, bands at 20 k-points) to 2.0 min (60 atoms, 12 k-points, bands at 16 k-points) on 16 vCPUs, summing to 3.4 min.", "r²SCAN single point with band energies, 2 runs (12 atoms, bands at 1 k-point): 2 s (3×3×3 k-mesh) and 3 s (45 k-points) on 4 vCPUs (AMD EPYC).", "HSE06 single point with band energies (12 atoms, 3×3×3 k-mesh, bands at 1 k-point): 14 s on 16 vCPUs (AMD EPYC).", "HSE06 single point, 3 runs (4 k-points, cell with vacuum): from 1.9 min (24 atoms) to 5.3 min (36 atoms) on 16 vCPUs (AMD EPYC), summing to 12 min.", "Together these used 8.3 vCPU-hours.", "These runs were for 3 cuts of its faces together."]}}